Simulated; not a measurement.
{"formula": "Ba3Ir4Sn4", "space_group": "I-43m", "property": "electron–phonon coupling and superconductivity", "method": {"name": "Harmonic phonons and their coupling to the electrons by linear response in PBEsol, with spin–orbit coupling, and then the isotropic Eliashberg equations, with an assumed μ* of 0.13, the conventional value (arXiv:cond-mat/9604124), which we take at the phonons' root mean square energy", "program": "dft", "known_error": "In our tests on 11 heavy superconductors it gave 0.4 to 3.4 times the measured transition temperatures, and typically 0.8 times."}, "notes": ["The mesh of phonons stands for a supercell 14 Å wide. The electrons' smearing of 0.4 eV, with which the phonons were calculated, can hide a weak charge-density wave. For the sums over the Fermi surface, the phonons and their coupling were interpolated onto a much denser mesh.", "Our own script gets the gap at 0 K, which is Δ and not 2Δ, from the isotropic transition by Mitrović's fit, the coherence length from that gap, and the penetration depth from λ and the plasma energy, as means over directions for a crystal without defects.", "It's in PBEsol since we don't run r²SCAN's linear response with spin–orbit coupling."], "caution": "Some of these results are doubtful; see the notes after them.", "values": {"electron_phonon_coupling_lambda": 0.42, "lambda_by_the_element_that_moves": {"Ba": 0.14, "Ir": 0.15, "Sn": 0.13}, "three_lowest_branches_share_of_lambda_percent": 15, "most_strongly_coupled_share_of_the_zone_that_gives_half_of_lambda_percent": 48, "superconducting_temperature_K": 0.3, "superconducting_temperature_at_other_mu_star_K": {"0.10": 0.65, "0.16": 0.11}, "superconducting_temperature_anisotropic_K": 0.33, "superconducting_temperature_by_mcmillans_formula_K": 0.35, "superconducting_temperature_by_allen_and_dynes_formula_K": 0.35, "superconducting_gap_meV": 0.046, "london_penetration_depth_nm": 100, "coherence_length_nm": 890, "sommerfeld_coefficient_with_phonon_enhancement_mJ_per_K2_per_mol_of_formula_units": 24, "states_of_both_spins_at_fermi_level_per_eV_per_atom": 0.66, "plasma_energy_eV": 2.3, "root_mean_square_fermi_speed_1e6_m_per_s": 0.28, "coupling_weighted_logarithmic_mean_phonon_energy_meV": 11, "coupling_weighted_root_mean_square_phonon_energy_meV": 13, "lambda_times_mean_square_phonon_energy_meV2": 71, "phonon_energy_below_which_half_of_lambda_lies_meV": 11, "highest_phonon_energy_meV": 27}, "structure": {"cell": {"a": 8.247}, "sites": [["Ba", "6b", 0, 0.5, 0.5], ["Ir", "8c", 0.1222, 0.1222, 0.1222], ["Sn", "8c", 0.3069, 0.3069, 0.3069]], "relaxed_in": "r²SCAN", "starting_structure": "a calculated one, made by putting other elements into a structure from the Materials Project or the Crystallography Open Database and relaxing it with the learned potential PET-OMat"}, "ground_state": {"method": "r²SCAN", "program": "dft", "energy_above_hull_meV_per_atom": 0, "magnetic_order": "none"}, "notes_on_the_results": {"notes": ["The values aren't for the structure given, but for the one to which it relaxes again in PBEsol without spin–orbit coupling, where its volume is 2.5% smaller.", "The anisotropic transition temperature is from equations that let the gap vary over the Fermi surface, and follow the density of states away from the Fermi level. At a quarter of that temperature, the middle 90% of the states at the Fermi level have gaps of 0.039 to 0.055 meV, a spread of 32% of their mean. With a transition under 1 K, that spread is unsure, and isn't among the values.", "With an eighth of the points on the mesh for the Fermi surface, λ comes out 1% higher, and the transition within 0.1 K. The full mesh's density of states is within 3% of the converged one. The phonons' own mesh wasn't refined."]}, "run_times": {"this_property": ["PBEsol single point, 2 runs (11 atoms): 8 s (32 k-points) and 14 s (7×7×7 k-mesh) on 4 vCPUs (Intel Xeon).", "PBEsol relaxation (11 atoms, 6×6×6 k-mesh, 4 steps): 19 s on 4 vCPUs (Intel Xeon).", "PBEsol+SOC DFPT electron–phonon coupling with its ground state, Boltzmann resistivity and Eliashberg equations (11 atoms, 4×4×4 k-mesh, 2×2×2 q-mesh, 12×12×12 fine k- and q-mesh): 37 min on 60 vCPUs (Intel Xeon).", "Together these used 37 vCPU-hours."]}}